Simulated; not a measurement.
{"formula": "Sc3MgN", "space_group": "Pm", "property": "magnetic moments under pressure", "method": {"name": "r²SCAN, from cells of slightly less and more volume with the shape and atoms relaxed, at 0 K", "program": "dft", "known_error": "In our tests of r²SCAN on three strongly magnetic metals, the net moment's fall with pressure was within 12% of the measured one in two of them, but three times too small in YFe₂, and in 29 crystals whose d ln m/d ln V was 1 or more, another meta-GGA found no magnetic order in half, and typically differed by a factor of two in the rest."}, "caution": "The crystal's structure or ground state is in some doubt; see the notes after the results.", "structure": {"cell": {"a": 5.567, "b": 3.221, "c": 10.771, "beta": 100.17}, "sites": [["Sc", "1a", 0, 0, 0], ["Sc", "1a", 0.149, 0, 0.4948], ["Sc", "1a", 0.4136, 0, 0.2331], ["Sc", "1a", 0.5745, 0, 0.7363], ["Sc", "1b", 0.5076, 0.5, 0.0032], ["Sc", "1b", 0.9181, 0.5, 0.2316], ["Mg", "1b", 0.0824, 0.5, 0.7449], ["Mg", "1b", 0.6445, 0.5, 0.487], ["N", "1a", 0.7115, 0, 0.1169], ["N", "1b", 0.2067, 0.5, 0.1114]], "relaxed_in": "r²SCAN", "starting_structure": "a calculated one from the Alexandria database"}, "values": {"log_moment_slope_with_log_volume": 0.64, "hydrostatic_bulk_modulus_GPa": 73.9}, "ground_state": {"method": "r²SCAN", "program": "dft", "energy_above_hull_meV_per_atom": 61, "magnetic_order": "ferrimagnetic", "kind_of_order_is_decided_in_this_method": false}, "notes_on_the_results": {"notes": ["With 2% less and more volume (steps of 0.02 in ln V), and the shape and atoms relaxed, in the same magnetic order, the pressure changes by +1.54 and −1.42 GPa, which is a bulk modulus of 73.9 GPa. Each 1% of volume changes a by 0.28%, b by 0.31% and c by 0.39%, and the angles too.", "The integral of the spin density's size, which is 0.23 μB per atom, changes by −1.35% when squeezed and by +1.23% when stretched, so d ln m/d ln V is 0.64. The net moment doesn't change.", "The remaining notes are on the crystal's structure and ground state.", "The crystal lies 61 meV per atom above another structure of this formula, one from Alexandria in space group Pm-3m.", "The magnetic order is undecided, since the lowest states are too close to rank with confidence. DFT often gives a metal weak moments that the real one lacks, so this one's may not be real."]}, "run_times": {"this_property": ["r²SCAN relaxation in a fixed cell, 9 runs (20 atoms, 270 k-points, spin-polarised): from 2.5 min (3 steps) to 6.0 min (5 steps) on 16 vCPUs (AMD EPYC), summing to 41 min."]}}